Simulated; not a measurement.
{"material": "amorphous Nb₂O₅", "defect": "Hf in place of Nb", "method": "These results are calculated by density functional theory, in the hybrid HSE06 unless a key names another functional. The film is modelled by 6 periodic cells, with no surface, which were chosen from 8 for a low energy and a wide gap. First the learned potential PET-MAD-S 1.6 quenched them from the melt at about 60 K/ps, with springs to keep hot anions from pairing. r²SCAN then aged each by keeping whichever of over 100 local disturbances lowered it, and r²SCAN+rVV10 relaxed it to zero stress. Plain r²SCAN then relaxed its atoms once more. Each site is a random Nb atom of a cell. The film only relaxes about the defect, and isn't melted or annealed with it, so an impurity that was there during growth may be bonded otherwise. Our plane-wave PAW DFT code relaxed each charge at fixed volume and spin, first in r²SCAN (500 eV) from distorted starts and from the neighbouring charges' structures, and then in HSE06 (450 eV) from the best of those, at Γ. Spin–orbit coupling and zero-point motion are left out. Charged cells have Kumagai and Oba's correction, and vertical levels that of Gake et al., both in our own code, with the film's dielectric constants from perturbation theory in r²SCAN, at Γ in one to three of its cells.", "known_error": "In our tests, mostly on vacancies, H and main-group guests in oxides and nitrides, a site's thermodynamic level in HSE06 moved by 0.05 eV in VASP at the same structures (root mean square), by 0.2 in a cell four times as large, and by 0.2 with 60% more starts, which moved a mean of six sites by 0.1. Most hardly moved, and a few by 1 eV or more. Those starts moved HSE06's vertical levels by 0.4 eV, and formation energies in both HSE06 and r²SCAN by 0.2, apart from two sites in Si₃N₄. Where we compared them, HSE06's gaps of such cells lay from about 1.5 eV under measured ones (SiO₂ and AlN) to about 1 over (Nb₂O₅), so whether a level near an edge is in a real film's gap isn't settled.", "check_against_measurements": "In HSE06, eleven vertical levels in amorphous oxides were 0.9 eV from measured absorption, photoemission and detrapping energies (root mean square), which misses our bar of 0.6, though an absorption also has the attraction that these leave out. The error in a change was 1.2 eV, against 2.1 for predicting none. HSE06's thermodynamic levels in two silicate glasses failed against redox potentials in melts: under 80% of pairs were in order, and changes were worse than predicting none. A melt compensates each charge and these cells don't, and the errors follow the defect's charge, by about 1 eV for each unit.", "warnings": ["Some of these results are doubtful; see the notes after them."], "definitions": "A level is the Fermi level at which two relaxed charges are equal in energy, whatever barrier lies between them. A vertical level keeps the atoms of its first charge, and has no attraction between electron and hole. Each method's edges are its own highest filled and lowest empty levels of the same cell with nothing added. They can be tail states, and they and the film's own traps can lie on the miscoordinated atoms that a fast quench leaves. U is the level at which a charge gains an electron less that at which it loses one. It is given only at sites where every carrier is on or beside the defect, and the spin on the Hf changes in both steps with no bond between anions made or broken, so its mean needn't be the difference of the mean levels. A carrier counts as spread if under about half of it lies in a sphere of 15 atoms' volume. So small a cell can't hold a shallow, hydrogen-like state. A state with no unpaired electron is spin-restricted. Each method has its own state of each charge, which is the lowest that it found, except that one with a spread carrier has to be 0.7 eV lower to count, and one with a carrier trapped elsewhere 0.5 eV. Charges that weren't tried can be lower, as the film itself can trap further carriers. A bond is any contact within 0.45 Å of the covalent radii's sum that no third atom bridges at over 80°. Formation energies have the Fermi level at the method's own valence edge, and exchange atoms with hcp Hf and bcc Nb. They leave out what the glass itself gained, where undoing the defect shows a gain. If the Hf held all the change, its formal valence would be the charge plus 5. An atom's spin or share is that in its Voronoi cell.", "charges_tried": ["0", "−1", "−2"], "site": "1 of 6", "place_angstrom": [10.92, 9.35, 7.28], "bonds_of_the_Nb_that_was_there_in_r2scan": "O at 1.83, O at 1.83, O at 1.89, O at 2.03, O at 2.18, O at 2.44 Å", "the_host_cells_atoms_by_number_of_bonds_in_r2scan": {"Nb": {"5": 5, "6": 20, "7": 5}, "O": {"2": 46, "3": 28, "4": 1}}, "structure_before_relaxing_made_from_the_r2scan_host": {"lattice_angstrom": [[11.512, -0.015, 0.574], [-0.01, 10.748, 0.64], [0.573, 0.649, 11.351]], "positions_angstrom": {"Nb1": [6.66, 9.51, 2.52], "Nb2": [5.42, 9.87, 7.7], "Nb3": [1.35, 2.4, 8.86], "Nb4": [9.35, 10.82, 0.12], "Nb5": [4.85, 7.41, 5.69], "Nb6": [8.28, 1.23, 5.79], "Nb7": [1.37, 9.52, 9.82], "Nb8": [2.93, 7.28, 12.13], "Nb9": [1.31, 6.14, 6.34], "Nb10": [6.07, 6.37, 10.17], "Nb11": [9.18, 4.32, 4.48], "Nb12": [0.21, 3.39, 5.44], "Nb13": [8.45, 7.42, 4.72], "Nb14": [11.64, 7.8, 3.93], "Nb15": [4.45, 2.54, 7.27], "Nb16": [4.84, 9.69, 11.32], "Nb17": [7.38, 2.85, 9.11], "Nb18": [4.88, 6.33, 2.7], "Nb19": [8.22, 8.67, 9.58], "Nb20": [0.41, 5.66, 10.1], "Nb21": [8.89, 1.68, 2.22], "Nb22": [4.58, 11.41, 5.07], "Nb23": [0.83, 11.32, 3.8], "Nb24": [3.16, 1.67, 0.41], "Nb25": [9.33, 5.88, 8.01], "Nb26": [3.36, 6.82, 8.75], "Nb27": [10.09, 7.29, 0.98], "Nb28": [5.66, 3.29, 1.01], "Nb29": [5.6, 3.68, 4.57], "O30": [0.55, 2.57, 7.08], "O31": [9.12, 7.92, 11.44], "O32": [4.17, 7.73, 4.01], "O33": [11.04, 6.0, 12.29], "O34": [8.21, 5.82, 3.73], "O35": [5.47, 10.42, 3.51], "O36": [7.19, 9.56, 8.24], "O37": [9.99, 12.15, 1.37], "O38": [10.49, 0.82, -1.7], "O39": [3.96, 7.71, 1.37], "O40": [9.75, 2.8, 5.75], "O41": [4.13, 2.53, 5.24], "O42": [11.93, 7.79, 10.79], "O43": [4.77, 5.55, 8.98], "O44": [2.79, 2.76, 10.28], "O45": [1.93, 0.61, 9.08], "O46": [2.37, 6.08, 10.71], "O47": [7.7, 6.59, 9.14], "O48": [9.35, 10.58, 6.9], "O49": [2.84, 3.19, 7.82], "O50": [5.41, 2.15, 3.33], "O51": [1.75, 4.51, 5.46], "O52": [2.94, 11.13, 4.53], "O53": [3.98, 11.17, 11.95], "O54": [4.82, 10.13, 9.47], "O55": [0.87, 9.41, 3.04], "O56": [3.27, 6.6, 6.67], "O57": [9.48, 3.37, 2.92], "O58": [10.19, 8.12, 5.31], "O59": [9.85, 7.58, 2.89], "O60": [4.17, 11.39, 7.31], "O61": [8.54, 4.27, 8.42], "O62": [0.89, 2.18, 4.26], "O63": [4.3, 7.54, 10.4], "O64": [8.35, 1.92, 10.3], "O65": [7.4, 3.32, 4.95], "O66": [10.93, 4.8, 4.67], "O67": [11.14, 9.9, 11.85], "O68": [8.16, 10.55, 1.92], "O69": [0.44, 10.28, 5.51], "O70": [10.45, 5.92, 9.6], "O71": [6.74, 7.34, 5.71], "O72": [7.89, 1.93, 7.56], "O73": [4.99, 5.6, 4.65], "O74": [9.43, 8.01, 8.16], "O75": [6.58, 8.27, 10.51], "O76": [-0.81, 0.88, 2.57], "O77": [0.7, 6.99, 1.65], "O78": [1.66, 5.92, 8.36], "O79": [6.46, 0.56, 5.78], "O80": [6.72, 4.38, 10.44], "O81": [8.93, 10.21, 10.26], "O82": [5.55, 2.26, 8.82], "O83": [5.95, 6.1, 12.02], "O84": [4.77, 9.42, 5.85], "O85": [6.32, 7.53, 2.49], "O86": [0.52, 3.81, 9.87], "O87": [3.72, 3.36, 1.14], "O88": [3.06, 5.69, 2.24], "O89": [11.55, 9.89, 8.91], "O90": [4.96, 7.95, 7.81], "O91": [5.75, 4.5, 2.75], "O92": [1.84, 1.26, 1.68], "O93": [11.93, 7.75, 7.34], "O94": [2.58, 9.11, 11.28], "O95": [8.25, 1.01, 3.88], "O96": [8.87, 5.9, 6.17], "O97": [5.19, 1.59, 0.39], "O98": [5.5, 3.93, 6.63], "O99": [2.48, 8.59, 8.67], "O100": [11.13, 5.18, 7.26], "O101": [6.44, 10.24, 12.13], "O102": [7.82, 9.0, 4.05], "O103": [1.27, 6.96, 4.52], "O104": [7.43, 2.61, 1.48], "Hf105": [10.92, 9.35, 7.28]}}, "gap_in_hse06_ev": 4.23, "gap_in_r2scan_ev": 3.12, "levels": [{"charges": "0/−1", "above_valence_edge_in_hse06_ev": 0.88, "below_conduction_edge_in_hse06_ev": 3.35, "above_valence_edge_in_r2scan_ev": 0.63, "notes_on_hse06": ["Here the spin changes on the atoms beside the Hf, and hardly on the Hf itself."]}, {"charges": "−1/−2", "above_valence_edge_in_hse06_ev": 4.02, "below_conduction_edge_in_hse06_ev": 0.22, "above_valence_edge_in_r2scan_ev": 3.16, "notes_on_hse06": ["Here a carrier lies mainly on the film's atoms beyond the defect's first neighbours at charge −2, in a trap that the film has anyway or that the defect made."]}], "vertical_levels": [{"from_charge": "0", "to_charge": "−1", "above_valence_edge_in_hse06_ev": 2.62, "below_conduction_edge_in_hse06_ev": 1.61}], "states_in_hse06": [{"charge": "0", "unpaired_electrons": 1, "carriers": "on or beside the defect", "lowest_of_the_charges_tried_at_fermi_levels": "below 0.88 eV", "formation_energy_in_r2scan_ev": -0.13, "bonds_of_the_added_Hf": "O at 1.98, O at 2.00, O at 2.05, O at 2.06, O at 2.13, O at 2.28 Å", "atoms_with_most_spin": [{"atom": "O69", "spin": 0.88, "from_the_added_atom_angstrom": 2.1, "bonds": "Nb at 2.10, Hf at 2.13 Å"}], "other_minima": [{"uncorrected_energy_over_this_in_hse06_ev": -0.5, "unpaired_electrons": 1, "carriers": "some trapped elsewhere in the film"}, {"uncorrected_energy_over_this_in_hse06_ev": 0.21, "unpaired_electrons": 1}], "unpaired_electrons_tried_in_either_method": [1], "starts": {"HSE06": 4, "r²SCAN": 10}, "largest_force_ev_per_angstrom": 0.017, "relaxed_positions_of_atoms_that_moved_over_0.15_angstrom": {"Nb5": [4.84, 7.48, 5.55], "Nb11": [9.21, 4.17, 4.33], "Nb19": [8.11, 8.65, 9.69], "Nb20": [0.48, 5.64, 10.24], "Nb25": [9.38, 5.9, 8.17], "Nb26": [3.54, 6.91, 8.55], "O32": [4.27, 7.84, 3.88], "O34": [8.26, 5.77, 3.87], "O39": [4.05, 7.64, 1.25], "O42": [12.07, 7.78, 10.96], "O43": [4.98, 5.6, 8.75], "O46": [2.15, 5.81, 11.23], "O47": [7.78, 6.56, 9.31], "O55": [0.94, 9.44, 3.32], "O56": [3.28, 6.65, 6.51], "O57": [9.54, 3.3, 2.79], "O63": [4.13, 7.17, 10.36], "O69": [0.61, 10.34, 5.53], "O70": [10.61, 6.05, 9.61], "O74": [9.41, 8.07, 8.35], "O75": [6.44, 8.18, 10.5], "O77": [0.69, 7.13, 1.7], "O78": [1.87, 5.95, 8.45], "O96": [8.88, 6.26, 6.41], "Hf105": [10.75, 9.25, 7.32]}}, {"charge": "−1", "unpaired_electrons": 0, "lowest_of_the_charges_tried_at_fermi_levels": "above 0.88 eV and below 4.02 eV", "formation_energy_in_r2scan_ev": 0.5, "correction_included_in_hse06_ev": -0.06, "bonds_of_the_added_Hf": "O at 1.95, O at 2.00, O at 2.01, O at 2.06, O at 2.19, O at 2.29 Å", "unpaired_electrons_tried_in_either_method": [0], "starts": {"HSE06": 2, "r²SCAN": 9}, "largest_force_ev_per_angstrom": 0.019, "relaxed_positions_of_atoms_that_moved_over_0.15_angstrom": {"Nb5": [4.85, 7.47, 5.55], "Nb11": [9.23, 4.2, 4.34], "Nb26": [3.54, 6.89, 8.55], "O32": [4.28, 7.83, 3.89], "O39": [4.03, 7.62, 1.26], "O42": [12.07, 7.76, 10.95], "O43": [4.97, 5.58, 8.77], "O46": [2.16, 5.79, 11.19], "O47": [7.78, 6.55, 9.31], "O56": [3.27, 6.67, 6.5], "O63": [4.15, 7.19, 10.36], "O70": [10.62, 6.07, 9.59], "O74": [9.37, 8.07, 8.29], "O75": [6.45, 8.18, 10.48], "O78": [1.87, 5.95, 8.43], "O93": [11.86, 7.62, 7.43], "O96": [8.89, 6.21, 6.36]}}, {"charge": "−2", "unpaired_electrons": 1, "carriers": "some trapped elsewhere in the film", "lowest_of_the_charges_tried_at_fermi_levels": "above 4.02 eV", "formation_energy_in_r2scan_ev": 3.65, "correction_included_in_hse06_ev": -0.04, "bonds_of_the_added_Hf": "O at 1.94, O at 1.99, O at 2.01, O at 2.07, O at 2.20, O at 2.30 Å", "atoms_with_most_spin": [{"atom": "Nb3", "spin": 0.48, "from_the_added_atom_angstrom": 5.2, "bonds": "O at 1.93, O at 1.94, O at 1.98, O at 2.03, O at 2.03, O at 2.11 Å"}, {"atom": "Nb7", "spin": 0.12, "from_the_added_atom_angstrom": 3.7, "bonds": "O at 1.85, O at 1.86, O at 1.93, O at 2.03, O at 2.13, O at 2.23 Å"}], "unpaired_electrons_tried_in_either_method": [1], "starts": {"HSE06": 2, "r²SCAN": 8}, "largest_force_ev_per_angstrom": 0.015, "relaxed_positions_of_atoms_that_moved_over_0.15_angstrom": {"Nb26": [3.48, 6.97, 8.58], "O32": [4.28, 7.83, 3.92], "O42": [12.03, 7.74, 10.93], "O43": [4.89, 5.59, 8.86], "O45": [1.85, 0.57, 9.27], "O46": [2.24, 5.86, 11.11], "O56": [3.29, 6.7, 6.52], "O63": [4.23, 7.36, 10.36], "O70": [10.58, 5.98, 9.54], "O78": [1.86, 5.94, 8.39]}}], "notes_on_the_results": {"warnings": ["A later check found that this learned potential's quench tends to leave Nb₂O₅ too open. We haven't tested how that affects the defects."]}}